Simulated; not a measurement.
{"formula": "Ti4Ir2In5", "space_group": "P2/m", "property": "relaxed structure and formation energy", "method": {"name": "r²SCAN", "program": "dft", "known_error": "On alloys and other crystals with few anions or none in our tests, it missed measured formation enthalpies by 0.05 eV per atom and volumes by 1.5% on average. Its competing phases and elements may have used any of our builds. Put on one zero, their energies agreed within 0.13 meV per atom in nine of ten, but about one magnetic run in fifty ended in another state."}, "notes": ["A learned potential took the relaxation's first steps, and DFT finished it. No distortion of lower symmetry was looked for, except any that an order of spins or orbitals brings, so the crystal may be unstable against one.", "The values with spin–orbit coupling rest on a further run, with no atom moved and the spins started along c. All the others leave it out.", "The hull is built from a list of measured and predicted phases of these elements, in the same method. Most of those were relaxed by a learned potential and then loosely by DFT, which in a few left the potential's cell as it was.", "In our tests the cohesive energies of 22 transition metals missed by 0.4 eV per atom on average, and a compound carries its elements' errors in proportion.", "The states at the Fermi level are averaged over about 0.1 eV.", "A label such as Ti1 counts that element's sites, in the structure's order.", "The formation energy is relative to ω-Ti (lower in r²SCAN than its usual form), fcc Ir and tetragonal In.", "Our list of phases has no other structure of this formula, so none was compared."], "caution": "Some of these results are doubtful; see the notes after them.", "values": {"formation_energy_eV_per_atom": -0.486, "energy_above_hull_meV_per_atom": 33, "cohesive_energy_eV_per_atom": 4.58, "band_gap_eV": 0.0, "states_at_fermi_level_per_eV_per_atom": 0.35, "unenhanced_sommerfeld_coefficient_mJ_per_K2_per_mol_of_atoms": 0.82, "density_g_per_cm3": 9.21, "volume_Å3_per_atom": 18.85, "magnetic_order": "antiferromagnetic", "kind_of_order_is_decided_in_this_method": false, "net_moment_μB_per_formula_unit": 0.0, "formation_energy_with_spin_orbit_eV_per_atom": -0.487, "band_gap_with_spin_orbit_eV": 0.0, "states_at_fermi_level_with_spin_orbit_per_eV_per_atom": 0.36, "dimensions_of_bonding": 3, "is_polar": false, "nearest_neighbours_Å": {"Ti–Ir": 2.59, "Ir–In": 2.83, "In–In": 2.97}, "neighbours": {"Ti1": "4 Ir (2 at 2.64 and 2 at 2.68 Å), 3 Ti (2 at 3.03 and 1 at 3.39 Å) and 6 In (2 at 3.04, 2 at 3.11 and 2 at 3.24 Å)", "Ti2": "2 Ir at 2.59 Å (72° apart), 8 In at 2.97 to 3.13 Å and 2 Ti at 3.03 Å", "Ir": "6 Ti (2 at 2.59, 2 at 2.64 and 2 at 2.68 Å), 3 Ir (1 at 2.77 and 2 at 3.03 Å) and 2 In at 2.83 and 2.86 Å", "In1": "6 In (2 at 2.97, 2 at 3.03 and 2 at 3.06 Å) and 4 Ti at 2.97 Å", "In2": "1 Ir at 2.86 Å, 5 In at 3.03 to 3.29 Å and 6 Ti (2 at 3.04, 2 at 3.13 and 2 at 3.24 Å)", "In3": "1 Ir at 2.83 Å, 5 In at 2.97 to 3.29 Å and 6 Ti (2 at 3.01, 2 at 3.04 and 2 at 3.11 Å)"}, "lowest_mixture_of_other_formulas": [{"formula": "Ti3Ir2In3", "space_group": "P-62m", "share_of_atoms": 0.661, "formation_energy_eV_per_atom": -0.617, "structure_is_by_analogy": true}, {"formula": "Ti2In5", "space_group": "P4/mbm", "share_of_atoms": 0.289, "formation_energy_eV_per_atom": -0.251, "structure_is_from": "the Materials Project"}, {"formula": "Ti2Ir", "space_group": "I4/mmm", "share_of_atoms": 0.05, "formation_energy_eV_per_atom": -0.781, "structure_is_by_analogy": true}], "energy_above_that_mixture_meV_per_atom": 33}, "structure": {"cell": {"a": 7.462, "b": 3.025, "c": 9.202, "beta": 93.66}, "sites": [["Ti", "2m", 0.2964, 0, 0.5719], ["Ti", "2m", 0.302, 0, 0.1471], ["Ir", "2n", 0.4133, 0.5, 0.3624], ["In", "1b", 0, 0.5, 0], ["In", "2n", 0.0296, 0.5, 0.3335], ["In", "2n", 0.3513, 0.5, 0.8663]], "relaxed_in": "r²SCAN", "before_relaxation": {"source": "a calculated one from the Alexandria database", "space_group": "P2/m", "cell": {"a": 7.505, "b": 3.042, "c": 9.253, "beta": 93.69}, "sites": [["Ti", "2m", 0.296, 0, 0.5717], ["Ti", "2m", 0.3017, 0, 0.1472], ["Ir", "2n", 0.4134, 0.5, 0.3627], ["In", "1b", 0, 0.5, 0], ["In", "2n", 0.0294, 0.5, 0.3335], ["In", "2n", 0.3512, 0.5, 0.8661]]}}, "notes_on_the_results": {"notes": ["The magnetic order is undecided, since the lowest states are too close to rank with confidence. Only some starts reach its moments, and DFT often gives such a metal moments that the real one lacks, so this one's may not be real."]}, "run_times": {"relaxation_and_ground_state": ["The learned potential PET-MAD, first guess at the structure, which DFT may not use (11 atoms): 10 s on 4 vCPUs (AMD EPYC).", "r²SCAN single point, 2 runs (11 atoms): 16 s (144 k-points, light settings) and 20 s (48 k-points, spin-polarised) on 4 vCPUs (AMD EPYC).", "r²SCAN single point, 24 runs: from 8 s (11 atoms, 144 k-points, spin-polarised, light settings) to 54 s (22 atoms, 80 k-points, spin-polarised, light settings) on 16 vCPUs (AMD EPYC), summing to 11 min.", "r²SCAN relaxation, 2 runs (11 atoms): 18 s (440 k-points, 4 steps) and 51 s (180 k-points, spin-polarised, 7 steps) on 16 vCPUs (AMD EPYC).", "r²SCAN single point with band energies (22 atoms, 220 k-points, bands at 186 k-points, spin-polarised): 1.9 min on 16 vCPUs (AMD EPYC).", "r²SCAN single point with density of states (22 atoms, 42 k-points, 336-point k-mesh for the density of states, spin-polarised): 45 s on 16 vCPUs (AMD EPYC).", "r²SCAN+SOC single point with density of states (22 atoms, 42 k-points, 336-point k-mesh for the density of states): 2.7 min on 16 vCPUs (AMD EPYC).", "Together these used 4.6 vCPU-hours."]}}